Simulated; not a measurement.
{"formula": "V2CrRu", "space_group": "Fm-3m", "property": "Bader charges", "method": {"name": "r²SCAN, with Bader's analysis of the density", "program": "our DFT code", "known_error": "In our tests on over 100 crystals, our DFT code's and VASP's mean charges of an element differed by 0.01 e in the median, and by about 0.3 e at most, in perchlorates, where our DFT code's match a calculation with all the electrons."}, "notes": ["A Bader charge is not an oxidation state: in a salt it's usually smaller, and in an alloy it also counts how the atoms share the space.", "Our own script averages the atoms' charges, and gives any maximum of the density on a bond between two like atoms of a non-metal or metalloid to those atoms.", "Electrons between the atoms, as in an electride, count as an atom's unless the density has a maximum there.", "The remaining notes are on the crystal's structure and ground state.", "r²SCAN puts the magnetic metals Cr, Fe and Co too low in energy beside many of their compounds, so one that has been made can seem unstable, most of all where that element is among its competing phases.", "r²SCAN can give a metal moments that are too large, or that the real one lacks, and can choose the wrong order."], "values": {"mean_charges_e": {"V": 0.86, "Cr": -0.02, "Ru": -1.7}, "mean_basin_volumes_Å3": {"V": 10.1, "Cr": 12.6, "Ru": 19.6}}, "structure": {"cell": {"a": 5.941}, "sites": [["V", "8c", 0.25, 0.25, 0.25], ["Cr", "4a", 0, 0, 0], ["Ru", "4b", 0.5, 0.5, 0.5]], "relaxed_in": "r²SCAN", "starting_structure": "a calculated one from the Open Quantum Materials Database"}, "ground_state": {"method": "r²SCAN", "program": "our DFT code", "energy_above_hull_meV_per_atom": 26, "magnetic_order": "ferrimagnetic"}, "notes_on_the_results": {"notes": ["The remaining notes are on the crystal's structure and ground state.", "Another structure of this formula, one from OQMD in space group P4/mmm, lies 7 meV per atom below the crystal."]}, "run_times": {"this_property": ["Our DFT code, r²SCAN single point with Bader charges (4 atoms, 16×16×16 k-mesh, spin-polarised): 35 s on 4 vCPUs (AMD EPYC)."]}}